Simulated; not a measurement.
{"material": "ZrNi₂Si₂ on AlGaSb₂(001)", "family": "metallic compounds on III–V and II–VI semiconductors", "design": {"semiconductor": "AlGaSb2", "face": "(001)", "contact": "ZrNi2Si2"}, "name": "ZrNi₂Si₂ on AlGaSb₂(001)", "semiconductor": "AlGaSb2", "semiconductor_face": "(001)", "contact": "ZrNi2Si2", "contact_structure": "relaxed from COD 1530965", "contact_space_group": "I4/mmm", "spin": "none, so any magnetic order is left out", "terminating_element": null, "segregated_element": null, "method": "Periodic cells of alternating semiconductor and contact, each with two interfaces and its own orientation of the contact, which takes the strain. The learned potential PET-MAD chose each cell's endings and arrangement. Our DFT code then relaxed all but the semiconductor's middle in r²SCAN (PAW, 480 eV). A barrier joins r²SCAN's Fermi level to the bulk's HSE06 band edges through the electrostatic potential in that middle, with spin–orbit coupling in the valence edge. It and the interface energy are means of the cell's two interfaces. The interface energy is against the bulk semiconductor and the strained contact, whose strain energy is the learned potential's, at the chemical potentials given, which are in the middle of any range that is left free, and against the pure element for any added atoms. That with no reservoir has each cell at the potentials that favour it least, of those that the two crystals allow with the difference between the two mixed elements held as given. A relaxation has settled once its forces are under 0.12 eV/Å and the next step promises under 0.03 eV, or once they are under 0.35 eV/Å and two steps have gained under 0.03 eV.", "check_against_measurements": {"summary": "This method failed its comparison with measurements on such contacts. Against 47 published barriers of cleanly laid contacts on III–V crystals, nearly all pure metals and two on an antimony-covered face, it was 0.30 eV off (root mean square), and 0.19 eV too low on average. The difference between two contacts on one crystal was 0.22 eV off, which is worse than the 0.17 eV of predicting none, though the difference between two semiconductors under one metal did beat that. These compounds, the ordered alloys and interface energies are unchecked. So these values are this method's, and aren't known to be a real contact's.", "properties": {}}, "notes": ["with one cell, the barrier is that of the arrangement found, and another search could give a different one", "every interface is clean and at 0 K; the search lets the outer 3 to 4 Å of each crystal mix, which for a reactive metal can take up most or all of the contact, as that may be only 11 Å thick", "the search is short and can miss the lowest arrangement, and the barriers have no image lowering or band bending", "the k-mesh is shifted to leave out the zone's centre, so states at a band's very edge aren't sampled; a negative barrier means that the Fermi level lies in the band, and its size is rough", "VASP supplied the band edges' small steps from the k-mesh to the true extrema, and the spin–orbit shift", "the two mixed elements' chemical potentials differ as the energies of formation of AlSb and GaSb do, or as nearly as the contact allows", "AlGaSb₂ is an ordered crystal, which stands for the alloy with equal parts", "a parent compound's calculated gap is 0.2 to 0.4 eV too narrow, so this crystal's is probably narrower than the real alloy's"], "caution": "Some of these results are doubtful; see the notes after them.", "electron_barrier_eV": 0.63, "hole_barrier_eV": 0.22, "hse06_band_gap_eV": 0.85, "interface_energy_J_per_m2": 0.82, "interface_energy_with_no_reservoir_J_per_m2": 2.4, "values_are": "means over the cells", "cells_without_a_result": 0, "barrier_standard_error_eV": 0.14, "barrier_standard_error_is": "from the 0.14 eV by which such a contact's cells usually scatter", "chemical_potentials_against_the_elements_eV": {"Al": -0.3, "Ga": -0.23, "Sb": -0.23, "Zr": -1.41, "Ni": -0.71, "Si": -0.71}, "cells": [{"contact_face": "(001)", "contact_strains_percent": [4.0, 4.0], "area_angstrom2": 76.0, "formula": "Al16Ga17Ni30Sb37Si30Zr20", "electron_barrier_eV": 0.63, "hole_barrier_eV": 0.22, "interface_energy_J_per_m2": 0.82, "rough_electron_barriers_at_the_semiconductors_upper_and_lower_faces_from_the_field_in_its_middle_eV": [0.69, 0.56], "k_mesh": [4, 4, 1], "largest_force_eV_per_angstrom": 0.082, "relaxation_settled": true, "thickest_mixed_layer_angstrom": 0.0, "contact_atoms": 80, "contact_atoms_over_3.6_angstrom_from_the_semiconductors": 60, "structure_from_the_learned_potential": {"lattice_angstrom": [[8.716, 0.0, 0.0], [0.0, 8.716, 0.0], [-2.237, -3.649, 41.748]], "species": ["Ni", "Ni", "Ni", "Ni", "Ni", "Ni", "Ni", "Ni", "Ni", "Ni", "Si", "Si", "Si", "Si", "Si", "Zr", "Zr", "Zr", "Zr", "Zr", "Ga", "Sb", "Sb", "Sb", "Sb", "Al", "Al", "Al", "Al", "Sb", "Sb", "Sb", "Sb", "Ga", "Ga", "Ga", "Ga", "Sb", "Sb", "Sb", "Sb", "Al", "Al", "Al", "Al", "Sb", "Sb", "Sb", "Sb", "Ga", "Ga", "Ga", "Ga", "Sb", "Sb", "Sb", "Sb", "Al", "Al", "Al", "Al", "Sb", "Sb", "Sb", "Sb", "Ga", "Ga", "Ga", "Ga", "Sb", "Sb", "Sb", "Sb", "Al", "Al", "Al", "Al", "Sb", "Sb", "Sb", "Sb", "Ga", "Ga", "Ga", "Ga", "Sb", "Sb", "Sb", "Sb", "Sb", "Zr", "Zr", "Zr", "Zr", "Zr", "Si", "Si", "Si", "Si", "Si", "Ni", "Ni", "Ni", "Ni", "Ni", "Ni", "Ni", "Ni", "Ni", "Ni", "Si", "Si", "Si", "Si", "Si", "Zr", "Zr", "Zr", "Zr", "Zr", "Si", "Si", "Si", "Si", "Si", "Ni", "Ni", "Ni", "Ni", "Ni", "Ni", "Ni", "Ni", "Ni", "Ni", "Si", "Si", "Si", "Si", "Si", "Zr", "Zr", "Zr", "Zr", "Zr", "Si", "Si", "Si", "Si", "Si"], "cartesian_positions_angstrom": [[1.834, 4.472, -16.178], [6.172, 0.12, -16.156], [7.909, 5.341, -16.165], [7.044, 2.73, -16.159], [0.951, 1.834, -16.159], [5.289, 6.193, -16.15], [3.588, 0.983, -16.144], [2.688, 7.069, -16.145], [4.442, 3.587, -16.139], [0.074, 7.956, -16.132], [0.088, 3.599, -15.07], [7.03, 7.067, -15.04], [1.826, 0.103, -15.012], [3.556, 5.327, -15.002], [5.333, 1.87, -14.937], [4.421, 7.984, -14.023], [0.954, 6.19, -14.011], [7.929, 1.034, -13.969], [2.702, 2.664, -13.944], [6.183, 4.473, -13.889], [5.185, 1.726, -12.555], [0.157, 3.695, -12.508], [7.007, 7.309, -12.493], [3.558, 5.087, -12.424], [1.778, 0.057, -12.374], [2.292, 2.401, -10.974], [6.561, 2.892, -10.8], [2.157, 6.643, -10.712], [6.442, 5.568, -10.55], [0.038, 2.138, -9.333], [4.37, 2.28, -9.252], [8.678, 6.396, -9.202], [4.364, 6.631, -9.177], [-0.021, -0.038, -7.747], [0.029, 4.231, -7.677], [4.377, 0.112, -7.683], [4.325, 4.413, -7.674], [6.537, 8.716, -6.152], [6.537, 4.358, -6.152], [2.179, 0.0, -6.152], [2.179, 4.358, -6.152], [6.537, 6.537, -4.608], [6.537, 2.179, -4.608], [2.179, 6.537, -4.608], [2.179, 2.179, -4.608], [8.716, 6.537, -3.064], [0.0, 2.179, -3.064], [4.358, 6.537, -3.064], [4.358, 2.179, -3.064], [0.0, 0.0, -1.532], [0.0, 4.358, -1.532], [4.358, 0.0, -1.532], [4.358, 4.358, -1.532], [6.537, 8.716, 0.0], [6.537, 4.358, 0.0], [2.179, 0.0, 0.0], [2.179, 4.358, 0.0], [6.537, 6.537, 1.544], [6.537, 2.179, 1.544], [2.179, 6.537, 1.544], [2.179, 2.179, 1.544], [8.716, 6.537, 3.088], [0.0, 2.179, 3.088], [4.358, 6.537, 3.088], [4.358, 2.179, 3.088], [0.0, 0.0, 4.62], [0.0, 4.358, 4.62], [4.358, 0.0, 4.62], [4.358, 4.358, 4.62], [6.537, 8.716, 6.152], [6.537, 4.358, 6.152], [2.179, 0.0, 6.152], [2.179, 4.358, 6.152], [6.441, 6.496, 7.676], [6.637, 2.219, 7.676], [2.189, 6.542, 7.719], [2.166, 2.172, 7.723], [8.643, 6.517, 9.147], [4.435, 2.171, 9.147], [4.332, 6.381, 9.336], [8.739, 2.325, 9.344], [7.82, 0.015, 10.398], [5.264, 8.676, 10.403], [4.532, 4.11, 11.048], [8.534, 4.593, 11.072], [2.19, 4.311, 12.544], [0.503, 7.814, 12.649], [3.878, 0.811, 12.656], [5.734, 6.097, 12.676], [7.374, 2.514, 12.687], [8.275, 5.18, 14.064], [4.83, 3.437, 14.075], [1.322, 1.709, 14.166], [3.061, 6.911, 14.168], [6.551, 8.668, 14.177], [2.195, 4.307, 15.153], [0.431, 7.815, 15.215], [5.684, 6.038, 15.228], [3.96, 0.798, 15.222], [7.42, 2.573, 15.236], [3.071, 2.568, 16.306], [1.321, 6.046, 16.305], [3.923, 5.166, 16.318], [0.47, 3.444, 16.32], [2.195, 8.662, 16.336], [7.426, 6.92, 16.347], [6.553, 4.308, 16.352], [5.681, 1.689, 16.355], [4.816, 7.778, 16.362], [8.293, 0.83, 16.364], [4.803, 3.436, 17.495], [1.335, 1.7, 17.488], [6.555, 8.661, 17.506], [3.058, 6.909, 17.487], [8.306, 5.177, 17.494], [5.68, 6.046, 18.662], [2.195, 4.305, 18.658], [7.428, 2.564, 18.662], [3.936, 0.818, 18.662], [0.456, 7.79, 18.661], [4.807, 3.434, 19.824], [1.325, 1.692, 19.819], [6.554, 8.662, 19.832], [3.065, 6.915, 19.818], [8.3, 5.177, 19.823], [6.554, 4.304, 20.964], [3.065, 2.56, 20.968], [8.301, 0.817, 20.967], [4.807, 7.785, 20.966], [1.326, 6.044, 20.969], [3.939, 5.177, 20.971], [0.456, 3.433, 20.968], [5.682, 1.692, 20.968], [2.196, 8.662, 20.963], [7.429, 6.918, 20.97], [5.685, 6.046, 22.112], [2.198, 4.303, 22.115], [7.427, 2.562, 22.108], [3.939, 0.815, 22.106], [0.457, 7.789, 22.111], [6.556, 8.661, 23.273], [3.068, 6.918, 23.285], [8.298, 5.174, 23.276], [4.811, 3.433, 23.274], [1.324, 1.69, 23.272], [5.68, 6.046, 24.441], [2.196, 4.298, 24.445], [7.42, 2.567, 24.436], [3.931, 0.815, 24.432], [0.464, 7.783, 24.441]]}, "structure_relaxed_in_r2scan": {"lattice_angstrom": [[8.716, 0.0, 0.0], [0.0, 8.716, 0.0], [-2.232, -3.629, 41.868]], "species": ["Ni", "Ni", "Ni", "Ni", "Ni", "Ni", "Ni", "Ni", "Ni", "Ni", "Si", "Si", "Si", "Si", "Si", "Zr", "Zr", "Zr", "Zr", "Zr", "Ga", "Sb", "Sb", "Sb", "Sb", "Al", "Al", "Al", "Al", "Sb", "Sb", "Sb", "Sb", "Ga", "Ga", "Ga", "Ga", "Sb", "Sb", "Sb", "Sb", "Al", "Al", "Al", "Al", "Sb", "Sb", "Sb", "Sb", "Ga", "Ga", "Ga", "Ga", "Sb", "Sb", "Sb", "Sb", "Al", "Al", "Al", "Al", "Sb", "Sb", "Sb", "Sb", "Ga", "Ga", "Ga", "Ga", "Sb", "Sb", "Sb", "Sb", "Al", "Al", "Al", "Al", "Sb", "Sb", "Sb", "Sb", "Ga", "Ga", "Ga", "Ga", "Sb", "Sb", "Sb", "Sb", "Sb", "Zr", "Zr", "Zr", "Zr", "Zr", "Si", "Si", "Si", "Si", "Si", "Ni", "Ni", "Ni", "Ni", "Ni", "Ni", "Ni", "Ni", "Ni", "Ni", "Si", "Si", "Si", "Si", "Si", "Zr", "Zr", "Zr", "Zr", "Zr", "Si", "Si", "Si", "Si", "Si", "Ni", "Ni", "Ni", "Ni", "Ni", "Ni", "Ni", "Ni", "Ni", "Ni", "Si", "Si", "Si", "Si", "Si", "Zr", "Zr", "Zr", "Zr", "Zr", "Si", "Si", "Si", "Si", "Si"], "cartesian_positions_angstrom": [[1.821, 4.455, -16.231], [6.173, 0.091, -16.198], [7.898, 5.328, -16.211], [7.046, 2.722, -16.242], [0.939, 1.831, -16.211], [5.283, 6.178, -16.189], [3.593, 0.968, -16.192], [2.68, 7.062, -16.216], [4.438, 3.577, -16.188], [0.047, 7.933, -16.163], [0.074, 3.586, -15.091], [7.017, 7.034, -15.021], [1.816, 0.097, -15.068], [3.543, 5.312, -15.037], [5.342, 1.858, -14.971], [4.4, 7.961, -14.109], [0.949, 6.168, -14.075], [7.928, 1.014, -14.04], [2.681, 2.652, -13.987], [6.176, 4.438, -13.918], [5.217, 1.747, -12.596], [0.153, 3.724, -12.52], [6.876, 7.418, -12.457], [3.569, 5.047, -12.431], [1.811, 0.044, -12.398], [2.329, 2.396, -10.952], [6.533, 2.898, -10.788], [2.181, 6.629, -10.682], [6.475, 5.582, -10.558], [0.043, 2.15, -9.337], [4.383, 2.294, -9.193], [8.69, 6.407, -9.186], [4.389, 6.633, -9.17], [-0.014, -0.014, -7.731], [0.036, 4.239, -7.667], [4.378, 0.101, -7.66], [4.318, 4.432, -7.644], [6.537, 8.716, -6.152], [6.537, 4.358, -6.152], [2.179, 0.0, -6.152], [2.179, 4.358, -6.152], [6.537, 6.537, -4.608], [6.537, 2.179, -4.608], [2.179, 6.537, -4.608], [2.179, 2.179, -4.608], [8.716, 6.537, -3.064], [0.0, 2.179, -3.064], [4.358, 6.537, -3.064], [4.358, 2.179, -3.064], [0.0, 0.0, -1.532], [0.0, 4.358, -1.532], [4.358, 0.0, -1.532], [4.358, 4.358, -1.532], [6.537, 8.716, 0.0], [6.537, 4.358, 0.0], [2.179, 0.0, 0.0], [2.179, 4.358, 0.0], [6.537, 6.537, 1.544], [6.537, 2.179, 1.544], [2.179, 6.537, 1.544], [2.179, 2.179, 1.544], [8.716, 6.537, 3.088], [0.0, 2.179, 3.088], [4.358, 6.537, 3.088], [4.358, 2.179, 3.088], [0.0, 0.0, 4.62], [0.0, 4.358, 4.62], [4.358, 0.0, 4.62], [4.358, 4.358, 4.62], [6.537, 8.716, 6.152], [6.537, 4.358, 6.152], [2.179, 0.0, 6.152], [2.179, 4.358, 6.152], [6.426, 6.493, 7.672], [6.651, 2.221, 7.673], [2.213, 6.542, 7.711], [2.14, 2.173, 7.712], [8.648, 6.544, 9.109], [4.427, 2.137, 9.106], [4.335, 6.342, 9.361], [8.738, 2.354, 9.368], [7.818, 0.025, 10.387], [5.264, 8.658, 10.386], [4.568, 3.991, 11.05], [8.513, 4.698, 11.07], [2.192, 4.312, 12.536], [0.51, 7.803, 12.614], [3.874, 0.826, 12.621], [5.749, 6.131, 12.635], [7.349, 2.501, 12.641], [8.264, 5.176, 14.068], [4.836, 3.448, 14.075], [1.301, 1.716, 14.171], [3.084, 6.91, 14.169], [6.554, 8.671, 14.198], [2.194, 4.312, 15.151], [0.426, 7.811, 15.198], [5.693, 6.041, 15.201], [3.964, 0.812, 15.205], [7.41, 2.579, 15.203], [3.068, 2.57, 16.308], [1.319, 6.053, 16.306], [3.925, 5.174, 16.327], [0.464, 3.445, 16.326], [2.194, 8.666, 16.323], [7.425, 6.926, 16.359], [6.551, 4.31, 16.362], [5.683, 1.692, 16.366], [4.814, 7.783, 16.367], [8.288, 0.835, 16.364], [4.8, 3.44, 17.515], [1.334, 1.701, 17.505], [6.553, 8.664, 17.531], [3.054, 6.915, 17.508], [8.304, 5.179, 17.513], [5.683, 6.051, 18.708], [2.192, 4.312, 18.705], [7.423, 2.566, 18.702], [3.936, 0.826, 18.709], [0.452, 7.788, 18.706], [4.802, 3.439, 19.844], [1.322, 1.69, 19.834], [6.55, 8.666, 19.86], [3.064, 6.917, 19.838], [8.306, 5.175, 19.843], [6.555, 4.306, 20.986], [3.06, 2.565, 20.996], [8.3, 0.82, 21.002], [4.804, 7.788, 21.005], [1.325, 6.049, 21.007], [3.932, 5.177, 21.01], [0.456, 3.431, 20.998], [5.677, 1.698, 21.003], [2.191, 8.663, 20.993], [7.428, 6.916, 20.997], [5.684, 6.043, 22.157], [2.19, 4.304, 22.165], [7.424, 2.568, 22.157], [3.932, 0.82, 22.148], [0.454, 7.792, 22.16], [6.561, 8.664, 23.289], [3.06, 6.919, 23.315], [8.289, 5.174, 23.299], [4.81, 3.434, 23.296], [1.324, 1.696, 23.303], [5.684, 6.045, 24.49], [2.202, 4.301, 24.496], [7.411, 2.571, 24.488], [3.923, 0.827, 24.479], [0.465, 7.788, 24.494]]}}], "notes_on_the_results": {"notes": ["in cell 1 the two interfaces together are rich in the semiconductor's anions, as the search could choose among a face's endings and add atoms; a real contact with fewer to draw on could have another barrier", "the search could add or remove atoms at the chemical potentials given, as if from a reservoir, and the interface energy includes what that gained; had the two crystals been their only source, with pure elements left over or the alloy's proportions shifted, the same cells would give 2.40 J/m², or less if those elements reacted in turn", "along (001) this ordered alloy is a stack of pure planes, and the search tried only three of each face's four endings, so which parent compound's layer meets the contact, and a surplus of up to a plane, may come from that limit or from only a slight preference"]}, "run_times": ["structure search with the learned potential PET-MAD, 2 runs (135 to 150 atoms): 526 to 1,129 s each on 16 vCPUs (AMD EPYC, Intel Xeon).", "r²SCAN relaxation in our DFT code (150 atoms): 162 s on 16 vCPUs (AMD EPYC).", "r²SCAN single point in our DFT code (150 atoms): 363 s on 60 vCPUs (AMD EPYC)."]}